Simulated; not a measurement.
{"formula": "Ca2CrVO7", "space_group": "Cm", "property": "surface energy and band edges", "of": {"face": "(1 1 -1)", "terminations": ["O, with Ca at 0.10 Å and V at 0.54 Å beneath it as cut", "O, with O at 0.64 Å and Ca at 0.76 Å beneath it as cut"]}, "method": {"name": "r²SCAN+U (U = 1 eV on Cr and 1 eV on V) on a slab", "program": "dft"}, "notes": ["The cut breaks 9.9 Ca–O (2.35 to 2.39 Å) and 2.5 V–O (1.76 Å) bonds per nm², for the two new faces together.", "The slab's two sides differ, so its energy and stress are their means, and any pair of numbers is in the order of the terminations.", "With a U, the d or f electrons at a face may have several states, and no other was sought.", "The slab is bare and stoichiometric. A learned potential (PET-OMat) chose its cut.", "The remaining notes are on the crystal's structure and ground state.", "r²SCAN+U can choose the wrong magnetic order, or give one to a crystal that really has none."], "caution": "Some of these results are doubtful; see the notes after them.", "structure": {"cell": {"a": 7.193, "b": 9.232, "c": 4.946, "beta": 101.7}, "sites": [["Ca", "4b", 0, 0.1969, 0], ["Cr", "2a", 0.2704, 0, 0.5884], ["V", "2a", 0.7221, 0, 0.4153], ["O", "2a", 0.1197, 0, 0.2867], ["O", "2a", 0.4969, 0, 0.5042], ["O", "2a", 0.8853, 0, 0.7145], ["O", "4b", 0.2418, 0.3495, 0.226], ["O", "4b", 0.2611, 0.1479, 0.7846]], "relaxed_in": "r²SCAN+U (U = 1 eV on Cr and 1 eV on V)", "starting_structure": "a calculated one from the Open Quantum Materials Database", "slab": {"atoms": 55, "thickness_A": 20.0, "surface_cell": {"a": 5.85, "b": 7.18, "gamma": 106.6}}}, "values": {"mean_surface_energy_J_per_m2": null, "ionisation_energy_eV": null, "electron_affinity_eV": null}, "ground_state": {"method": "r²SCAN+U", "program": "dft", "energy_above_hull_meV_per_atom": 53, "magnetic_order": "ferromagnetic", "kind_of_order_is_decided_in_this_method": false}, "notes_on_the_results": {"notes": ["Those differ slightly, which adds to the error of any difference between the runs, and can by itself fail a check.", "As cut, the slab has an electric field inside, from a polar cut or from charge that passes between its sides, and it wasn't relaxed. Another termination of this face needn't have one. Such a field tilts a slab's levels, and makes its energy depend on its thickness. So its figures are unreliable, and none is given as a value.", "The remaining notes are on the crystal's structure and ground state.", "The magnetic order is undecided, since the lowest states are too close to rank with confidence.", "The gap depends on the order: in r²SCAN+U and on the same k-points, another state, with opposed spins and no net moment, has a gap that is 0.23 eV wider.", "In our tests on oxides of tetravalent or pentavalent Cr, so narrow a gap in r²SCAN with a U was typically a quarter of HSE06's. So it may be several times too narrow, though the only one that we could set against measurement was too wide."], "on_the_method": {"known_error": "None applies, since it gives no value."}}, "run_times": {"this_property": ["The learned potential PET-OMat, first guess at the structure, which DFT may not use (11 atoms): 6 s on 4 vCPUs (AMD EPYC).", "The learned potential PET-OMat, screening and relaxations of candidate slabs, 5 runs (at most 96 atoms): from 73 s (1 face) to 8.0 min (14 faces) on 16 vCPUs (AMD EPYC), summing to 15 min.", "r²SCAN+U single point, 27 runs (spin-polarised): from 18 s (11 atoms, 176 k-points) to 30 min (88 atoms, 48 k-points, cell with vacuum) on 16 vCPUs (Intel Xeon), summing to 3.6 h.", "r²SCAN+U single point (33 atoms, 30 k-points, spin-polarised, cell with vacuum): 3.3 min on 16 vCPUs (Intel Xeon).", "r²SCAN+U single point (88 atoms, 48 k-points, spin-polarised, cell with vacuum): 56 min on 32 vCPUs (Intel Xeon).", "r²SCAN+U relaxation in a fixed cell, 16 runs (spin-polarised): from 32 s (11 atoms, 192 k-points, 6 steps) to 30 min (88 atoms, 24 k-points, cell with vacuum, 12 steps) on 16 vCPUs, summing to 2.6 h.", "r²SCAN+U single point with band energies, 4 runs (spin-polarised, cell with vacuum): from 4.1 min (55 atoms, 24 k-points, bands at 29 k-points) to 28 min (88 atoms, 48 k-points, bands at 17 k-points) on 16 vCPUs (Intel Xeon), summing to 67 min.", "r²SCAN+U single point with band energies, 2 runs (11 atoms, bands at 1 k-point, spin-polarised): 19 s (54 k-points) and 31 s (135 k-points) on 4 vCPUs (Intel Xeon).", "HSE06 single point with band energies (11 atoms, 54 k-points, bands at 3 k-points, spin-polarised): 52 s on 16 vCPUs (Intel Xeon).", "HSE06 single point, 2 runs (spin-polarised, cell with vacuum): 29 min (33 atoms, 12 k-points) and 2.7 h (44 atoms, 9 k-points) on 16 vCPUs (Intel Xeon).", "HSE06 single point, unfinished (55 atoms, 6 k-points, spin-polarised, cell with vacuum): 5.0 h on 16 vCPUs (Intel Xeon).", "Together these used 283 vCPU-hours.", "These runs were for 8 cuts of its faces together."]}}